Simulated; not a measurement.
{"formula": "Ce4Mo4Al7C3", "space_group": "P-1", "property": "magnetic ground state among collinear orders", "method": {"name": "r²SCAN", "program": "dft", "known_error": "On compounds of Ce, Yb and the actinides in our tests, it told rightly whether a magnet has a net moment or is an antiferromagnet in 29 of 41, and gave moments to 30 of 43 that have no magnetic order."}, "notes": ["The moments are spins alone, and a site's is that within a sphere whose radius is about 0.4 of its atom's shortest bond.", "A label such as Ce1 counts that element's sites, in the structure's order.", "The polarisation is averaged over about 0.1 eV.", "r²SCAN leaves the 4f electron of trivalent Ce at the Fermi level, which can make an insulator a metal. A partly filled 4f shell has several states in r²SCAN, and a calculation can end in one that is up to 0.1 eV per atom above the lowest.", "r²SCAN can give a metal moments that are too large, or that the real one lacks, and can choose the wrong order.", "The moment on Ce is the spin alone, without the orbital moment, which opposes the spin and is usually larger."], "caution": "Some of these results are doubtful; see the notes after them.", "values": {"magnetic_order": "ferromagnetic", "kind_of_order_is_decided_in_this_method": false, "net_moment_μB_per_formula_unit": 2.54, "magnetisation_T": 0.095, "site_moments_μB": {"Ce1": 0.85, "Ce2": 0.23}, "spin_polarisation_at_fermi_level_percent": 29, "list_of_orders": [{"order": "spins opposed in all of the Ce1–Ce1 pairs at 3.28 Å, none at 3.35 Å, none at 3.41 Å and all of the Ce2–Ce2 pairs at 3.84 Å", "energy_meV_per_magnetic_atom": -0.1}, {"order": "parallel spins", "energy_meV_per_magnetic_atom": 0}, {"order": "spins opposed in all of the Ce1–Ce1 pairs at 3.28 Å, none at 3.35 Å and none at 3.41 Å (0.9 μB on only half of the Ce)", "energy_meV_per_magnetic_atom": 2.5}]}, "structure": {"cell": {"a": 5.556, "b": 5.592, "c": 11.664, "alpha": 81.25, "beta": 85.92, "gamma": 60.23}, "sites": [["Ce", "2i", 0.3336, 0.3515, 0.9608], ["Ce", "2i", 0.3414, 0.4529, 0.6476], ["Mo", "2i", 0.0104, 0.8558, 0.4076], ["Mo", "2i", 0.3284, 0.2087, 0.4136], ["Al", "1a", 0, 0, 0], ["Al", "2i", 0.1657, 0.1015, 0.209], ["Al", "2i", 0.1672, 0.5921, 0.2074], ["Al", "2i", 0.3378, 0.9041, 0.791], ["C", "1g", 0, 0.5, 0.5], ["C", "2i", 0.3257, 0.8458, 0.5003]], "relaxed_in": "r²SCAN", "starting_structure": "a calculated one from the Open Quantum Materials Database"}, "ground_state": {"method": "r²SCAN", "program": "dft", "energy_above_hull_meV_per_atom": 0}, "notes_on_the_results": {"notes": ["By their coarse meshes of k-points, the list's energies can be several meV off.", "The magnetic order is undecided, since the lowest states are too close to rank with confidence. One of them has opposed spins and no net moment, and the values are for another.", "This is the lowest state found from 18 collinear starts. The list's distances and energies, per magnetic atom, are from rougher runs with fewer k-points, on the structure relaxed from parallel spins. With the full k-points, and relaxed only where that promised a gain, the best other state lies 0.7 meV per magnetic atom higher. The list leaves out further states, from +3.2 up. The atoms that count as magnetic here are half of the Ce."]}}